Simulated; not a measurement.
{"formula": "CeRu2Si2", "space_group": "I4/mmm", "property": "the elastic constants, and the bulk, shear and Young's moduli", "method": {"name": "small strains, starting from the crystal as relaxed in revPBE", "program": "our DFT code", "run_in": "revPBE", "as_run": ["Our DFT code strained the relaxed crystal, in revPBE."], "in_general": "The cell is strained slightly along each independent direction, its atoms are relaxed, and the elastic constants are read from the stresses, in the ground state's own method and magnetic order. The moduli are Hill's means for a dense polycrystal at 0 K. They say how a perfect crystal gives at first, and nothing of when it yields or breaks. Our DFT code, VASP or ABINIT gives the forces and stresses, and our own scripts fit the constants to them. Outside our DFT code they also relax the atoms, and they correct VASP's stress for its cutoff."}, "notes": ["Our DFT code strained the relaxed crystal, in revPBE."], "caution": "Some of these results are doubtful; see the notes after them.", "values": {"bulk_modulus_in_GPa": null, "shear_modulus_in_GPa": null, "Young's_modulus_in_GPa": null}, "structure": {"cell": {"a": 4.215, "c": 9.756}, "sites": [["Ce", "2a", 0, 0, 0], ["Ru", "4d", 0, 0.5, 0.25], ["Si", "4e", 0, 0, 0.3677]], "relaxed_in": "revPBE", "starting_structure": "a measured one from the Crystallography Open Database"}, "notes_on_the_results": {"notes": ["Stiffness: no reliable result. A strained cell lies 2.5 meV per atom lower than it would if its stress were linear in the strain, so the stresses give no reliable elastic constants. That can happen where a strain lets an open shell's orbitals or spins settle into another state, or where the crystal is near an instability.", "A linear fit to the stresses all the same gives, in GPa, C₁₁ = 238, C₁₂ = 132, C₁₃ = 85.1, C₃₃ = 217, C₄₄ = 70.5, C₆₆ = 112 (atoms relaxed under strains of about 2%, x along a and y in the plane of a and b). Hill's mean of those gives a bulk modulus of 143 GPa and a shear modulus of 74.4 GPa. These numbers may be far off, and don't count as results."]}, "run_times": {"this_calculation": ["Our DFT code, revPBE relaxation in a fixed cell for the elastic constants, 9 runs (10 atoms, 1,792 k-points, spin-polarised): from 35 s (2 steps) to 6.5 min (4 steps) on 16 vCPUs, summing to 26 min."]}}